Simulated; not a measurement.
{"formula": "YPd8Pt4", "space_group": "I4/mmm", "property": "orbital make-up of the electronic states", "method": {"name": "r²SCAN, with Löwdin's projections of the states", "program": "our DFT code", "known_error": "In our tests on 61 crystals, our DFT code and VASP agreed within 0.05 eV on a centre and 1 point on a share nine times in ten, but another choice of orbitals often changes a share by 10 to 60% of itself, and typically moves a centre by 0.1 eV, or by 0.3 for an early metal's d and 0.7 for a metal's p."}, "notes": ["Our DFT code projects the states on free atoms' orbitals, made orthogonal by Löwdin's method, and our own script averages over energy, so counts and shares are approximate.", "A shell's centre is the mean energy of the middle 80% of its filled states, over all its element's atoms, and its marks are the means around their 10% and 90% points. Its count includes its share of the bonds, so a formally empty shell has one too.", "Energies are from the Fermi level, and states are counted down to −12 eV, or −17 for Y 4d. A shell may have gaps between its marks, so its centre is a mean and needn't be a level. Weight in a distant band can pull a mark far out, and the centre too.", "Densities of states are of both spins, and are converged to about 5%, except beside narrow peaks and in dips. Those at the Fermi level are averaged over about 0.1 eV, so beside a steep edge they take in its tail.", "The rest of the states lies in shells that aren't named, such as most elements' outer s, or in no orbital, as between the atoms. Most metals' empty p shells aren't projected on, so their neighbours' counts and shares take in part of that weight.", "The d shell of Y is wide enough to take in part of the neighbours' states, so its weight in the filled states and at the Fermi level can be too high.", "These states are calculated without spin–orbit coupling, which would split Pt 5d."], "structure": {"cell": {"a": 9.025, "c": 5.265}, "sites": [["Y", "2a", 0, 0, 0], ["Pd", "8i", 0.3454, 0, 0], ["Pd", "8j", 0.2832, 0.5, 0], ["Pt", "8f", 0.25, 0.25, 0.25]], "relaxed_in": "r²SCAN", "starting_structure": "a calculated one from the Alexandria database"}, "values": {"filled_shells": {"Y 4d": {"electrons_per_atom": 1.7, "centre_eV": -2.85, "lower_mark_eV": -5.3, "upper_mark_eV": -0.8}, "Pd 4d": {"electrons_per_atom": 9.3, "centre_eV": -2.5, "lower_mark_eV": -4.8, "upper_mark_eV": -0.6}, "Pt 5d": {"electrons_per_atom": 8.9, "centre_eV": -3.41, "lower_mark_eV": -5.6, "upper_mark_eV": -0.7}}, "states_at_the_fermi_level_per_eV_per_atom": 1.06, "mean_states_per_eV_per_atom_in_ranges_from_the_fermi_level": {"−1.5 to 0 eV": 1.66, "−0.3 to 0 eV": 1.1, "0 to 0.3 eV": 0.86, "0 to 1.5 eV": 0.44}, "shares_at_the_fermi_level_percent": {"Pd 4d": 55, "Pt 5d": 34, "Y 4d": 2, "the rest": 9}, "states_at_the_fermi_level_per_eV_per_atom_of_its_element": {"Y 4d": 0.22, "Pd 4d": 0.95, "Pt 5d": 1.17}}, "ground_state": {"method": "r²SCAN", "program": "our DFT code", "energy_above_hull_meV_per_atom": 55, "magnetic_order": "none"}, "notes_on_the_results": {"notes": ["Within 1.5 eV of the Fermi level the density of states, per eV and atom and averaged over about 0.1 eV, is highest (2.26) at −0.80 eV. Within 1.5 eV of the Fermi level it is lowest (0.26) at +1.35 eV."]}, "run_times": {"this_property": ["Our DFT code, r²SCAN single point with density of states (13 atoms, 8×8×8 k-mesh, 15×15×15 k-mesh for the density of states): 52 s on 16 vCPUs (Intel Xeon)."]}}